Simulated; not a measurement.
{"title": "Diffusion of Hf through Ni₂Al₃, by Al vacancies", "series": ["Guests in Ni₂Al₃, on the Al site", "Hf in intermetallic compounds, on a host atom's site"], "method": "Plane-wave PAW DFT in our DFT code, in a neutral periodic cell of the ideal crystal, of fixed size, at 0 K, with no zero-point energy or spin–orbit coupling. The learned potential PET-MAD-S 1.6 proposed starting structures, and gives none of the values. r²SCAN relaxed them with quicker settings: a 2×2×2 k-mesh, a smearing of 0.2 eV, coarser grids, larger cores for a host's late metals, and plane waves that fade out around 390 eV. r²SCAN's energies are single points at those structures, on a 6×6×6 mesh (interpolated from a coarser one) with that cutoff at 510 eV and a search for lower electronic and magnetic states, and are extrapolated from a smearing of 0.1 eV to none. PBEsol, RPBE and optB86b-vdW gave single points on the coarse mesh, with spin only where r²SCAN has moments and with those structures stretched to each one's own lattice, and take r²SCAN's correction for the mesh.", "search": "The potential found 21 forms and tried 74 paths between them. r²SCAN then made 18 relaxations, screened the saddles that could matter by single points, and made 6 climbing-image elastic bands, from bent starts. No saddle's vibrations were calculated. The search allows one vacancy, within 5.2 Å of the guest, and at most one host atom on a wrong site, so it leaves out clusters of vacancies. This is diffusion through the perfect lattice, while in a real film grain boundaries are often much faster.", "definitions": "The migration barrier is the highest saddle of the lowest path found on which the guest can travel without end, over the defect's lowest form. The pair has to travel as a whole, so the vacancy must also get round the guest, or leave it and come back. A binding energy is positive where the two attract. The activation energies are the highest saddle over the lone guest on its site, with and without the cost of making the vacancy, and hold at low temperature while few guests are paired. But where a vacancy costs less than the binding energy, most guests on these sites are paired in equilibrium, so the one with equilibrium vacancies counts from the pair, and equals the migration barrier. Clusters aren't allowed for. A guest that prefers another sort of site has to pay that difference too. A removed host atom goes to a reservoir at either of two limits. Each is where the host meets that pure element (face-centred cubic Ni; face-centred cubic Al) or, if that comes first, where the other element's vacancies cost nothing. Each method has its own limits, which are named as in r²SCAN. These are outer bounds, which ignore antisites, the host's other compounds and any that the guest would form. A relaxation volume is by how much the defect would swell the crystal at a fixed shape (which the bulk modulus also assumes), and directions are on the conventional cell's three axes.", "known_errors": "Against measurements, the main method's activation energies with equilibrium vacancies, taken at a pure element's chemical potential or midway between the two and not at these records' narrower limits, were 51% off on average (2.25 eV, and at worst 101% too high, for Mo in MoSi₂) for 10 cases in TiC, ZrC, NbC, NiAl, MoSi₂, TiSi₂, CoSi₂ and TiN, and 9 were too high. That misses our mark for the values. The other functionals erred alike. The cell's size and the search's limits explain a part. The rest, which wasn't tested, is probably that real samples are off stoichiometry, and diffuse by clusters of defects or along boundaries. So diffusion in a real film may be many decades faster. The barrier wasn't checked apart from the other terms. In tests, a final mesh 1.6 times as dense moved 9 barriers by 0.01 eV on average (0.4% of their size, and 0.03 eV at most), and 21 vacancies' formation energies by 0.03 eV on average (1.4% of their size, and 0.13 eV at most). Cells of twice the size moved 14 barriers by 0.09 eV on average (3.0% of their size, and 0.39 eV at most), and 12 vacancies' formation energies by 0.07 eV on average (2.3% of their size, and 0.29 eV at most). VASP in our DFT code's place moved 7 barriers by 0.01 eV on average (0.3% of their size, and 0.02 eV at most), and 4 vacancies' formation energies by 0.01 eV on average (0.3% of their size, and 0.02 eV at most). The search can miss a lower path or form. Of 53 routes that a test searched again, twice as hard and with other potentials, 4 ended with a saddle or a resting form over 0.1 eV lower, and 2 with one that much higher, by up to 23% of the barrier. Binding energies are less sure in proportion. The denser mesh moved 7 of them by 0.03 eV on average (9% of their size, and 0.06 eV at most), and the larger cells moved 10 by 0.04 eV (10%, and 0.14 eV at most).", "doubts": ["Some of these results are doubtful; see the notes after them."], "host": {"name": "Ni₂Al₃", "structure": "Ni₂Al₃ type", "space_group": "P-3m1 (164)", "r²SCAN lattice constants, Å": [4.005, 4.005, 4.869], "r²SCAN bulk modulus, GPa": 145, "supercell": "90 sites, at least 11.96 Å from their images", "formation energy, eV per atom": {"r²SCAN": -0.64, "PBEsol": -0.62, "RPBE": -0.6, "optB86b-vdW": -0.62}, "r²SCAN mean Bader charges, e": {"Ni": -2.75, "Al": 1.83}, "r²SCAN chemical potentials, in eV from the pure elements'": {"Ni-rich": {"Ni": 0.0, "Al": -1.06}, "Al-rich": {"Ni": -1.6, "Al": 0.0}}}, "values": {"migration barrier, eV": {"r²SCAN": 1.32, "PBEsol": 1.28, "RPBE": 1.13, "optB86b-vdW": 1.17}, "vacancy's formation energy, eV": {"against pure Al": {"r²SCAN": 3.22, "PBEsol": 3.15, "RPBE": 2.77, "optB86b-vdW": 2.96}, "Ni-rich": {"r²SCAN": 2.15, "PBEsol": 2.12, "RPBE": 1.78, "optB86b-vdW": 1.93}, "Al-rich": {"r²SCAN": 3.22, "PBEsol": 3.15, "RPBE": 2.77, "optB86b-vdW": 2.96}}, "activation energy with equilibrium vacancies, eV": {"Ni-rich": {"r²SCAN": 2.74, "PBEsol": 2.53, "RPBE": 2.28, "optB86b-vdW": 2.37}, "Al-rich": {"r²SCAN": 3.81, "PBEsol": 3.57, "RPBE": 3.27, "optB86b-vdW": 3.39}}, "binding energy of the lowest pair, eV": {"r²SCAN": 0.73, "PBEsol": 0.86, "RPBE": 0.64, "optB86b-vdW": 0.74}, "activation energy at a fixed concentration of vacancies, eV": {"r²SCAN": 0.59, "PBEsol": 0.41, "RPBE": 0.5, "optB86b-vdW": 0.44}, "the path's highest hop that moves the guest": {"in which": "the guest moves 1.89 Å", "its top over the lowest pair, eV": {"r²SCAN": 0.53, "PBEsol": 0.62, "RPBE": 0.52, "optB86b-vdW": 0.59}}, "directions": "That barrier is for travel within the (0 0 1) plane or any equivalent. A vacancy that goes further than 5.2 Å from the guest wasn't tried, and might open more directions at that barrier.", "migration barrier in all three dimensions (an upper bound), eV": {"r²SCAN": 1.63, "PBEsol": 1.63, "RPBE": 1.43, "optB86b-vdW": 1.49}, "agreement": "r²SCAN, PBEsol, RPBE and optB86b-vdW put the migration barrier from 1.13 to 1.32 eV, a spread of 14% of r²SCAN's value."}, "rates": {"about": "Each is log₁₀ of a rate in s⁻¹, as ν exp(−E/kT) with that functional's energy. ν is 4.5 THz, the frequency in a sine-shaped well of the limiting hop's r²SCAN height, length and mass. That leaves out the entropy and the number of equivalent hops, which can add two or more decades, and an error of 0.1 eV is 0.75 decades at 400 °C.", "one pair's passages over the highest saddle": {"100 °C": {"r²SCAN": -5.2, "PBEsol": -4.6, "RPBE": -2.6, "optB86b-vdW": -3.2}, "400 °C": {"r²SCAN": 2.8, "PBEsol": 3.1, "RPBE": 4.2, "optB86b-vdW": 3.9}, "800 °C": {"r²SCAN": 6.5, "PBEsol": 6.7, "RPBE": 7.3, "optB86b-vdW": 7.1}}}, "the lowest form, in r²SCAN": {"form": "The guest is on a site of Al, 0.39 Å from its centre. Empty or shared site: Ni (2.1 Å from the guest). An atom of Ni (2.5 Å from the guest) stands on a site of Al.", "guest's nearest atoms' distances, Å": {"Ni": [2.46, 2.53, 2.72, 2.72, 2.72], "Al": [2.93, 2.93, 3.05, 3.05]}, "guest's Bader charge, e": 1.49, "guest's Bader volume, Å³": 16.0, "guest's moment, μB": 0.0, "relaxation volume, Å³": -2.5, "atoms around the guest (x y z from it, Å)": "Ni -1.89 1.09 1.13; Ni -1.82 1.05 -1.41; Ni 2.16 1.05 -1.27; Ni 0.17 -2.40 -1.27; Ni 0.19 -0.11 -2.71; Al 0.20 -2.70 1.11; Al 2.44 1.18 1.11; Al 0.19 2.22 -2.09; Al -1.82 -1.27 -2.09; Al 2.18 -1.26 -2.00; Al -1.72 -1.16 2.64; Al 0.15 2.07 2.64"}, "the highest saddle, in r²SCAN": {"on a hop in which": "an atom of Al moves 2.34 Å", "that atom's nearest atoms' distances, Å": {"Ni": [2.24, 2.24]}, "guest's nearest atoms' distances, Å": {"Ni": [2.47, 2.52, 2.54, 2.56, 2.56], "Al": [2.84, 2.85, 2.86, 2.93, 2.95, 2.97]}, "guest's Bader charge, e": 1.5, "guest's Bader volume, Å³": 14.1, "guest's moment, μB": 0.0, "relaxation volume, Å³": 6.2, "atoms around the guest (x y z from it, Å)": "Ni 0.02 -0.02 2.47; Ni -1.97 1.16 -1.06; Ni 0.02 -0.02 -2.54; Ni 0.01 -2.34 -1.04; Ni 2.04 1.15 -1.03; Al 2.13 1.19 1.45; Al 0.01 -2.45 1.44; Al -2.22 1.15 1.40; Al -2.03 -1.17 -1.76; Al 0.02 2.32 -1.83; Al 2.04 -1.19 -1.80"}, "path": {"about": "Energies here are r²SCAN's with the quicker settings, over form A, which is the lowest with the final ones. These hops can be repeated without end, and each round advances the guest by 2.0 Å along [1 0 0] on average.", "forms": {"A": {"energy, eV": 0.0, "form": "The guest is on a site of Al, 0.39 Å from its centre. Empty or shared site: Ni (2.1 Å from the guest). An atom of Ni (2.5 Å from the guest) stands on a site of Al."}, "B": {"energy, eV": 0.04, "form": "The guest is on a site of Al, 0.42 Å from its centre. Empty site: Al (2.3 Å from the guest)."}, "C": {"energy, eV": 0.7, "form": "The guest is on a site of Al, 0.05 Å from its centre. Empty site: Al (4.0 Å from the guest)."}, "D": {"energy, eV": 0.71, "form": "The guest is on a site of Al, 0.03 Å from its centre. Empty site: Al (4.8 Å from the guest)."}}, "hops": [{"from": "B", "to": "C", "in which": "an atom of Al moves 2.31 Å", "top, eV": 1.02}, {"from": "C", "to": "D", "in which": "an atom of Al moves 2.34 Å", "top, eV": 1.32}, {"from": "D", "to": "C", "in which": "an atom of Al moves 2.34 Å", "top, eV": 1.32}, {"from": "C", "to": "B", "in which": "an atom of Al moves 2.31 Å", "top, eV": 1.02}, {"from": "B", "to": "B", "in which": "the guest moves 1.89 Å", "top, eV": 0.53}]}, "notes_on_the_results": {"doubts": ["A host atom's hop limits the path, and atoms can take wrong sites well under its top. Cycles with two host atoms on wrong sites weren't tried, so the barrier is an upper bound.", "The host's atoms are arranged otherwise in the lowest pair than round the lone vacancy. The other methods take r²SCAN's choice for each, which may itself make their binding energies differ."]}, "run_times": ["r²SCAN relaxation of the perfect supercell, in our DFT code (90 atoms): 26 s on 16 vCPUs (AMD EPYC).", "r²SCAN single points at the full cutoff, on the fine mesh with a search for lower electronic states, and on the coarse mesh, in our DFT code, 9 runs (89 to 90 atoms): 25 to 35 s each on one H100.", "single points in PBEsol, RPBE, optB86b-vdW, in our DFT code, 4 runs (89 to 90 atoms): 9 to 27 s each on one H100.", "relaxations of a reference crystal or molecule in each functional, in our DFT code, 8 runs (1 to 5 atoms): 6 to 34 s each on 8 vCPUs (AMD EPYC, Intel Xeon).", "a search for forms and paths with the learned potential PET-MAD-S 1.6, which only proposes structures (89 atoms): 540 s on 8 vCPUs (AMD EPYC).", "a stretch of the search for the lowest path, which is many r²SCAN relaxations and elastic bands, in our DFT code (89 atoms): 90 s on one H100.", "a search for single sites' forms with the learned potential PET-MAD-S 1.6, which only proposes structures, 2 runs (89 to 90 atoms): 96 to 449 s each on 4 vCPUs (AMD EPYC).", "r²SCAN relaxations of one site, in our DFT code, 2 runs (89 to 90 atoms): 62 to 208 s each on 8 vCPUs (AMD EPYC, AMD EPYC 9755)."]}